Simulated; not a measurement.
{"formula": "SrHfS3", "space_group": "Pnma", "property": "point defect", "of": {"defect": "Nb on Hf's site"}, "method": {"name": "HSE06 supercell at one k-point, with the atoms held where r²SCAN left them after a search in PBEsol, and corrected for its size", "program": "VASP 6.6.1, with our DFT code for the band gap and the permittivities, and pydefect 0.10.1 for the correction", "known_error": "Twenty donors' levels were 0.13 eV from measured ones on average, but the eight deeper than 0.1 eV were 0.3 off and the worst 1.2."}, "notes": ["Charges from +1 to −3 were calculated, in a supercell of 60 atoms whose images lie 9.8 Å apart. There, at one mean-value k-point, away from Γ, VASP relaxed 20 defect structures with PBEsol, and then, with r²SCAN, the best at each charge that the defect held. A relaxation stops, often at its first step in the second functional, once it is predicted to gain under 4 meV more in the first or 8 meV in the second, and that gain is counted. One that runs out of steps may have up to 50 meV left. The size correction (after Kumagai and Oba) uses a static permittivity of 36 to 40 by axis.", "Each charge's spin was chosen at a k-point that splits degenerate levels, and in PBEsol unless another came close there, so a higher one may be the true one. Only the nearest neighbours are listed, so longer bonds may be left out.", "The remaining notes are on the crystal's structure and ground state.", "The gap in r²SCAN is typically 20 to 30% too narrow, by our tests.", "With spin–orbit coupling a gap in r²SCAN is usually too narrow, so it needn't be nearer the real one than the gap without."], "caution": "Some of these results are doubtful; see the notes after them.", "structure": {"cell": {"a": 7.088, "b": 9.746, "c": 6.741}, "sites": [["Sr", "4c", 0.0768, 0.25, 0.4768], ["Hf", "4a", 0, 0, 0], ["S", "4c", 0.4823, 0.25, 0.5941], ["S", "8d", 0.1981, 0.548, 0.694]], "relaxed_in": "r²SCAN", "starting_structure": "a calculated one from the Materials Project"}, "values": {"host_band_gap_eV": 2.32, "stable_charges": [1, 0, -1, -2], "transition_levels": [{"charges": "+1/0", "above_valence_band_eV": 1.38, "below_conduction_band_eV": 0.94}, {"charges": "0/-1", "above_valence_band_eV": 1.82, "below_conduction_band_eV": 0.51}, {"charges": "-1/-2", "above_valence_band_eV": 2.28, "below_conduction_band_eV": 0.05}]}, "ground_state": {"method": "r²SCAN", "program": "our DFT code", "energy_above_hull_meV_per_atom": 7, "magnetic_order": "none"}, "notes_on_the_results": {"notes": ["VASP then ran HSE06 on six of the defect's structures and on the perfect cell, with the atoms held. Those are the states that were stable in r²SCAN or might become so, with any other spin that lay lowest in PBEsol but that neither of the two could hold, and the hybrid hasn't tested any other charge. The valence-band top is the perfect cell's highest level, moved by r²SCAN's step from its k-point to the true top, and the gap of 2.3 eV is HSE06's by our DFT code. These values leave out spin–orbit coupling, which narrows the ground state's gap by 0.11 eV.", "As the Fermi level rises through the gap, the defect's charge goes from +1 to 0, then −1, then −2. (+1/0) lies 1.38 eV above the valence-band top and 0.94 eV below the conduction-band bottom. (0/−1) lies 1.82 eV above the valence-band top and 0.51 eV below the conduction-band bottom. (−1/−2) lies 2.28 eV above the valence-band top and 0.05 eV below the conduction-band bottom.", "Counting from the valence-band top, the study from r²SCAN's energies, in the same gap, has (+1/0) at 1.52 eV; (0/−1) unsettled at 1.89 eV; (−1/−2) at 2.22 eV. That study's energy at a charge of 0 isn't plain r²SCAN's, whose self-interaction tends to spread a carrier. The trapped electron's energy is taken from its orbital, as calculated in the same structure without that carrier.", "At a charge of +1, it has 6 S at 2.44 to 2.51 Å, where Hf had 6 S at 2.52 to 2.55 Å. At a charge of 0, with one unpaired electron and 89% of the atoms' spin on one Nb, it has 6 S at 2.46 to 2.55 Å, where Hf had 6 S at 2.52 to 2.55 Å. At a charge of −1, with two unpaired electrons and 86% of the atoms' spin on one Nb, it has 6 S at 2.55 Å, where Hf had 6 S at 2.52 to 2.55 Å. At a charge of −2, with three unpaired electrons and 79% of the atoms' spin on one Nb, it has 6 S at 2.55 to 2.59 Å, where Hf had 6 S at 2.52 to 2.55 Å.", "In HSE06 some of the charge is in a band at a charge of −3, so that state is left out.", "With self-interaction taken out, the study in r²SCAN traps an electron 0.80 eV from the conduction-band bottom, at a charge of 0. Methods can differ by half an eV or more on such a carrier, even on one structure.", "Where Nb has a partly filled d or f shell, its levels are less sure, since its structures and spins come from semilocal functionals, and a hybrid too can misplace such a shell. That near the conduction-band bottom, and at so high a charge, (−1/−2) may not lie in the gap at all, given the error of the correction for the cell's size.", "The remaining notes are on the crystal's structure and ground state.", "The crystal lies 7 meV per atom above another structure of this formula, one from OQMD in space group Pnma too but with its atoms arranged differently."]}, "run_times": {"this_property": ["Our DFT code, r²SCAN single point (20 atoms, 24 k-points): 33 s on 4 vCPUs (AMD EPYC).", "Our DFT code, HSE06 single point with band energies (20 atoms, 24 k-points, bands at 5 k-points): 4.3 min on 16 vCPUs (AMD EPYC).", "Our DFT code, r²SCAN single point with band energies (20 atoms, 54 k-points, bands at 4 k-points): 37 s on 4 vCPUs (AMD EPYC).", "Our DFT code, r²SCAN DFPT Γ-point phonons, permittivity and Born charges with their ground state (20 atoms, 36 k-points, further k-points of its own for the field's response): 3.1 min on 16 vCPUs (AMD EPYC).", "pydefect, finite-size charge corrections, 33 runs: 2 to 4 s each on 4 vCPUs (AMD EPYC), summing to 75 s.", "Its runs, timed or not, include those on the perfect crystal, and the semilocal search for the defect's structures."]}}